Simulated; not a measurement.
{"formula": "Sr6BiAl(BO3)6", "space_group": "R-3", "property": "vacancy", "of": {"defect": "B vacancy", "charge": 0}, "method": {"name": "r²SCAN supercell, relaxed in a fixed cell", "program": "dft", "known_error": "In 25 pure metals the vacancy's energy was 0.3 eV from the measured one on average and up to 1.1 eV off, and five vacancies other than O's in compounds with a gap were 0.2 to 1.1 eV too low; no alloy or metallic compound was checked, and of magnetic compounds only two oxides, whose O vacancies were 0.3 and 0.9 eV too high."}, "notes": ["It is in a supercell of 128 atoms that repeats every 12.2 Å.", "In the compound the chemical potential of B is at most its element's, and wherever it is lower, the vacancy costs less by as much.", "Only the neutral defect was calculated, though in a crystal with a gap a charged one may cost less.", "The values leave out spin–orbit coupling.", "The remaining notes are on the crystal's structure and ground state.", "With spin–orbit coupling a gap in r²SCAN is usually too narrow, so it needn't be nearer the real one than the gap without."], "caution": "Some of these results are doubtful; see the notes after them.", "structure": {"cell": {"a": 12.234, "c": 9.146}, "sites": [["Sr", "18f", 0.0419, 0.472, 0.3039], ["Bi", "3a", 0, 0, 0], ["Al", "3b", 0, 0, 0.5], ["B", "18f", 0.0572, 0.1914, 0.2471], ["O", "18f", 0.0073, 0.2619, 0.1965], ["O", "18f", 0.0322, 0.866, 0.1572], ["O", "18f", 0.0386, 0.1485, 0.3896]], "relaxed_in": "r²SCAN", "starting_structure": "a calculated one from the Materials Cloud three-dimensional crystals database, as copied in the data set Massive Atomic Diversity"}, "values": {"formation_energy_with_its_atom_put_in_its_element_eV": 8.66, "the_same_with_no_atom_moved_eV": 10.66, "element_as": "α-rhombohedral B (space group R-3m)", "change_of_net_moment_muB": 1.0}, "ground_state": {"method": "r²SCAN", "program": "dft", "energy_above_hull_meV_per_atom": 0, "magnetic_order": "none"}, "notes_on_the_results": {"notes": ["Relaxing moves the nearest atoms: 3 O by between 0.41 Å inwards and 0.64 Å outwards. The distances that shorten by 0.4 Å or more, to under 3.6 Å, are 1 O–O from 2.39 to 1.33 Å, 1 O–Sr from 3.57 to 2.73 Å, 1 O–Sr from 4.01 to 3.27 Å, 1 O–Sr from 4.21 to 3.46 Å, 1 B–O from 3.59 to 3.04 Å, 1 O–O from 3.43 to 2.97 Å and 4 more, which may include new bonds.", "The crystal's gap in r²SCAN is 4.77 eV, and the vacancy leaves 1.0 empty states in it, about 1.1 eV above the valence band. Further empty levels lie down to about 0.2 eV under the conduction band, and its filled levels lie up to about 0.2 eV above the valence band.", "Many real oxides, nitrides and halides trap a hole on one or two anions beside a cation's vacancy, and a functional without exact exchange tends to spread it. So such a vacancy's empty levels may lie much deeper in the gap, and nothing here shows that it is a shallow acceptor.", "A learned potential (PET-OMat) gave DFT its first guess. It also pushed the atoms around this vacancy to look for other minima, and the lowest that it reached in that way led DFT to the form that counts. Such a search can miss a still lower one. Six further starting structures for DFT had a new bond between two of the vacancy's anions, or one anion moved into the empty site. Those gave no clearly lower form. Also relaxed: the same site from a starting structure with bonded anions, 0.28 eV higher (its largest move is O's 0.98 Å, its shortest new contact is O–O at 1.41 Å and its highest filled level lies about 0.5 eV above the valence band); the same site from a starting structure with bonded anions, 0.37 eV higher (its largest move is O's 0.85 Å, its shortest new contact is O–O at 1.45 Å and its highest filled level lies about 0.3 eV above the valence band); the same site from the undistorted crystal, 1.10 eV higher (its largest move is O's 0.72 Å, its shortest new contact is O–Sr at 2.75 Å and its highest filled level lies about 0.3 eV above the valence band).", "The remaining notes are on the crystal's structure and ground state.", "Without spin–orbit coupling, a wide gap in r²SCAN of an oxide of Bi is typically within about 10% of the measured edge of absorption."]}, "run_times": {"this_property": ["The learned potential PET-OMat, relaxations of a supercell with a vacancy (127 atoms, 1 defect position): 3.0 min on 16 vCPUs (AMD EPYC).", "r²SCAN relaxation in a fixed cell, 17 runs (4 k-points): from 38 s (127 atoms, 11 steps) to 2.5 min (127 atoms, spin-polarised, 8 steps) on 16 vCPUs, summing to 26 min.", "r²SCAN single point, 17 runs: from 9 s (32 atoms, 4×4×4 k-mesh) to 3.2 min (127 atoms, 16 k-points, spin-polarised) on 16 vCPUs, summing to 19 min.", "r²SCAN single point (32 atoms, 16 k-points): 16 s on 4 vCPUs (Intel Xeon).", "Together these used 13 vCPU-hours.", "Its runs, timed or not, include those on the perfect crystal, but not any shared ones behind its element's energy."]}}